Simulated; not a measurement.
{"series": "Guests put into the same voids of amorphous Ru₄₆W₂₈N₂₆, in which only the guest changes", "guest": "Pt", "host": "amorphous Ru₄₆W₂₈N₂₆", "what": "One extra Pt atom, put in turn into each cell's roomiest void and the roomiest that lies 4.5 Å or more from that, and the lowest way that was found out of the place in which it comes to rest. That can be the site of a host atom, which it has pushed away. These are single hops, often uphill or with neighbours moving too, and not a path across the film.", "method": "Plane-wave PAW DFT in our DFT code, in neutral cells at the host's own lattice, with a Gaussian smearing of 0.1 eV and no vibrational terms. r²SCAN relaxed the atoms to about 0.025 eV/Å, and ran climbing-image elastic bands to 0.06, at the one k-point (¼, ¼, ¼) and without the program's default test that a top has only one unstable direction. Its energies are single points with a search for lower electronic states, on a shifted 2×2×2 mesh, with a smooth cutoff centred on 570 eV, and are extrapolated to no smearing. PBEsol and RPBE have the same structures, scaled to the host's volume in that functional, with no relaxation or search of their own, so a very low barrier can come out negative. They start from r²SCAN's state, or for a foreign guest from V to Ni afresh, with a moment on it.", "search": "The learned potential PET-MAD-S 1.6 let the guest fall, up to six times, to any lower state that it found within 2 Å or behind a barrier under 0.3 eV. It then pulled it in up to 16 directions until it rested in a well 2 Å or more away, and relaxed up to six of those paths. r²SCAN ran up to four of the lowest. From r²SCAN's start, another learned potential then made bands to up to 32 points around the guest, and r²SCAN ran up to three of the lowest. Where r²SCAN met a lower start, both searches proposed again from there, for up to six rounds in all. r²SCAN's lowest band from the last start that moves the guest 1.8 Å or more is given, with any that ends in a well preferred.", "definitions": "The solution energy is the cell's with the guest, less the host's and that of an atom of the guest's element. Where the host relaxed to a lower state once the guest was taken out, that state is the reference (host_settled_by_eV). The barrier is the path's top over its start, and the top over the element is the sum of those two. Any settling of the glass along the path counts in its top and end. Where the guest's resting place includes the chief moves of a still lower state, which the same cell reached once a guest was taken out in another run, that one is the reference (host_settled_in_another_run_by_eV). An element's reference is its crystal, relaxed in each functional: face-centred cubic Pt. A rate is (kT/h) exp(−barrier/kT), with that prefactor assumed, for a guest that is already at the start. It ignores the hop back, and so is no rate of diffusion. Neighbours lie within 0.45 Å of the sum of the two covalent radii. Charges and volumes are Bader's, and are null where the program warned of unstable basins at or beside the guest, and for Be, whose charges proved erratic. Moments are Hirshfeld's, and in a host that is otherwise no magnet a small one on the cell alone may be an artefact. atoms_near lists those within 3.6 Å of the guest, by their x, y and z from it in Å. band is at the one k-point, and gives each image's distance of the guest from its start in Å, and its energy in eV. Of the other bands, an unfinished one was usually stopped as too high, so its top is no saddle, and one to no well ends under 0.05 eV below its top. band's_warnings are the program's own codes. estimated_change_at_a_relaxed_volume_eV comes from the pressures and the bulk modulus, and isn't included in any value.", "lab_check": "This missed its check. It rests on three loose measurements of Cu's activation energy, with a mark of 25% on average. The last probably includes the energy of solution, and our mean top over the element is 58% under it. We found no value that we could use for amorphous Ta–N, Ta–Si–N, Ti–Si–N, W–N or a carbide. In 32 scored cases in metallic glasses the same barrier was on average 53% off, and too low in all. So these single hops' barriers and rates shouldn't be taken for those of long-range diffusion. No solution energy was checked.", "known_errors": "Sites differ, so in nitrides and carbides a case's mean solution energy has a standard error of about 0.24 eV (34% of its typical size), and its mean barrier one of 0.23 eV (18%). In other hosts those are 0.16 eV (26%) and 0.18 eV (16%). A missed path leaves a barrier too high, and a missed site leaves a solution energy too high and usually its barrier too low. A settling of the glass that no run exposed counts as binding, and leaves a solution energy too low. The later rounds of the search lowered the first round's top by over 0.1 eV in 161 of 791 voids. In 5% of hops the motion across the top is chiefly the host's, so the barrier of the guest's own step may differ. In 15 cases, a search twice as hard from another seed moved 90 solution energies by a mean of 0.24 eV (31% of their mean size): 22 down and 14 up by over 0.1 eV, and at worst by 2.0. It moved 88 barriers by a mean of 0.29 eV (22% of their mean size): 22 down and 24 up by over 0.1 eV, and at worst by 2.5. It moved those 15 cases' mean barriers by a mean of 0.16 eV (12% of their mean size). Going from the one k-point to the mesh moved 1309 barriers of voids and vacancies by a mean of 0.05 eV (5% of their mean size), and a 3×3×3 mesh then moved 16 voids' barriers by a mean of 0.02 eV (1% of their mean size). VASP's r²SCAN, on the same structures, differed from 23 barriers by a mean of 0.005 eV (0.5% of their mean size). The test of a top's order left 13 voids' barriers unchanged, 12 of them in metallic glasses. Three more, in trial cells of nitrides, gave no comparison, as the repeat found a lower start. No larger cell was tried.", "the_host": {"cells": "3 periodic cells with no surface, chosen from four or five for a low energy and no strong Bragg peak, though so small a cell can be partly ordered or demixed. Learned potentials quenched them from the melt (NEP89, under 1 GPa, at about 9 and 30 K/ps; PET-MAD-S 1.6 at about 200 K/ps), with springs to keep hot anions from pairing. The learned PET-MAD-S 1.6 annealed each briefly and kept whichever of 400 or more local disturbances, swaps of unlike atoms among them, lowered it, and r²SCAN relaxed it to about zero stress. Such a glass can still settle further, and a deposited film can be more porous, less pure or crystalline.", "atoms_in_a_cell": {"N": 28, "Ru": 50, "W": 30}, "in_r²SCAN_without_spin": {"density_g_cm3": 13.04, "one_cell's_rough_bulk_modulus_GPa": 260, "states_at_the_Fermi_level_per_eV_and_atom": 0.58, "mean_Bader_charges_e": {"N": -1.32, "Ru": -0.07, "W": 1.34}}}, "over_the_voids": {"solution_energy_eV": {"count": 6, "mean": {"PBEsol": 0.45, "RPBE": 0.62}, "r²SCAN's_range": [1.19], "r²SCAN's_standard_error": 0.21, "methods'_agreement_beyond_0.05_eV": {"on_each_member's_sign": {"agree": 4, "disagree": 2}, "on_each_pair's_order": {"agree": 13, "disagree": 1, "too_close_to_tell": 1}}}, "barrier_eV": {"count": 6, "mean": {"r²SCAN": 1.16, "PBEsol": 1.13, "RPBE": 1.09}, "r²SCAN's_range": [0.82, 1.38], "r²SCAN's_standard_error": 0.1, "methods'_agreement_beyond_0.05_eV": {"on_each_member's_sign": {"agree": 6, "disagree": 0}, "on_each_pair's_order": {"agree": 8, "disagree": 3, "too_close_to_tell": 4}}}, "top_over_the_element_eV": {"count": 6, "mean": {"r²SCAN": 1.66, "PBEsol": 1.58, "RPBE": 1.7}, "r²SCAN's_range": [2.48], "r²SCAN's_standard_error": 0.25, "methods'_agreement_beyond_0.05_eV": {"on_each_member's_sign": {"agree": 6, "disagree": 0}, "on_each_pair's_order": {"agree": 14, "disagree": 0, "too_close_to_tell": 1}}}}, "voids": [{"cell": 1, "barrier_eV": {"PBEsol": 1.37, "RPBE": 1.27}, "end_over_start_eV": {"PBEsol": 1.21, "RPBE": 1.0}, "log10_of_the_hop's_rate_per_s": {"100 °C": {"r²SCAN": -4.0, "PBEsol": -5.6, "RPBE": -4.3, "spread": 1.6}, "400 °C": {"r²SCAN": 3.8, "PBEsol": 2.9, "RPBE": 3.6, "spread": 0.9}}, "in_r²SCAN": {"start's_distance_from_the_void_Å": 1.5, "at_the_start": {"neighbours": {"N": {"count": 2, "shortest_Å": 2.09, "mean_Å": 2.09}, "Ru": {"count": 3, "shortest_Å": 2.67, "mean_Å": 2.75}, "W": {"count": 5, "shortest_Å": 2.73, "mean_Å": 2.98}}, "charge_e": -0.15, "volume_Å³": 18.8, "moment_μB": 0.0, "atoms_near": "N -0.81 1.05 -1.61; N 0.54 -0.56 1.94; Ru 2.41 1.12 0.27; W -0.81 2.59 -0.28; W 1.14 -2.23 1.09; Ru -2.30 0.48 1.42; Ru 2.13 -0.51 -1.80; W 0.11 1.36 2.57; N 1.31 2.66 -0.55; N -3.10 -0.51 -0.21; W -0.17 0.03 -3.16; Ru -1.05 -1.26 2.92; W -2.82 0.81 -1.67; N 2.10 1.31 2.36; N 0.50 -3.38 -0.44"}, "host_atoms_displaced_over_1_Å_at_the_start": {"N": 1}, "rise_in_the_cell's_pressure_on_insertion_GPa": 2.15, "estimated_change_at_a_relaxed_volume_eV": {"solution_energy": -0.08, "barrier": 0.01}, "at_the_top": {"neighbours": {"N": {"count": 2, "shortest_Å": 2.2, "mean_Å": 2.3}, "Ru": {"count": 3, "shortest_Å": 2.57, "mean_Å": 2.74}, "W": {"count": 5, "shortest_Å": 2.77, "mean_Å": 3.13}}, "charge_e": -0.17, "volume_Å³": 19.1, "moment_μB": 0.0}, "moving_most_across_the_top": "the guest", "at_the_end": {"neighbours": {"N": {"count": 2, "shortest_Å": 2.21, "mean_Å": 2.32}, "Ru": {"count": 5, "shortest_Å": 2.49, "mean_Å": 2.76}, "W": {"count": 3, "shortest_Å": 2.67, "mean_Å": 3.0}}, "charge_e": -0.3, "volume_Å³": 19.2, "moment_μB": 0.0}, "jump_Å": 2.4, "neighbours_left_behind": 8, "other_atoms_that_moved_over_1_Å": [], "band": [[0.0, 0.0], [0.4, 0.23], [0.5, 0.43], [0.6, 0.48], [0.7, 0.56], [0.8, 0.36], [0.8, 0.34], [1.1, 0.85], [1.6], [2.0, 0.95], [2.4, 0.81]], "other_bands'_tops_eV": ["1.11", "1.48 (unfinished)", "1.52 (unfinished)", "1.59 (unfinished)", "1.73 (unfinished)"], "moved_with_spin": false, "rise_in_the_cell's_pressure_from_start_to_top_GPa": -0.2}}, {"cell": 1, "barrier_eV": {"PBEsol": 0.63, "RPBE": 0.63}, "end_over_start_eV": {"r²SCAN": 0.56, "PBEsol": 0.31, "RPBE": 0.54}, "log10_of_the_hop's_rate_per_s": {"100 °C": {"r²SCAN": 1.0, "PBEsol": 4.3, "RPBE": 4.4, "spread": 3.4}, "400 °C": {"r²SCAN": 6.6, "PBEsol": 8.4, "RPBE": 8.4, "spread": 1.8}}, "in_r²SCAN": {"start's_distance_from_the_void_Å": 1.4, "at_the_start": {"neighbours": {"N": {"count": 2, "shortest_Å": 2.13, "mean_Å": 2.21}, "Ru": {"count": 5, "shortest_Å": 2.62, "mean_Å": 2.82}, "W": {"count": 3, "shortest_Å": 2.82, "mean_Å": 3.03}}, "charge_e": -0.24, "volume_Å³": 19.1, "moment_μB": 0.0}, "host_atoms_displaced_over_1_Å_at_the_start": {"N": 1, "Ru": 1}, "rise_in_the_cell's_pressure_on_insertion_GPa": 2.14, "estimated_change_at_a_relaxed_volume_eV": {"solution_energy": -0.08, "barrier": -0.06}, "at_the_top": {"neighbours": {"N": {"count": 1, "shortest_Å": 2.16, "mean_Å": 2.16}, "Ru": {"count": 4, "shortest_Å": 2.5, "mean_Å": 2.63}, "W": {"count": 3, "shortest_Å": 2.71, "mean_Å": 2.92}}, "charge_e": -0.33, "volume_Å³": 19.5, "moment_μB": 0.0, "atoms_near": "N 0.80 1.69 1.07; Ru 0.38 0.71 -2.37; Ru -0.41 -1.82 -1.69; Ru -1.14 1.81 1.36; W 1.00 0.39 2.49; N 2.16 -0.90 1.49; W 1.78 -2.21 0.06; Ru -2.31 -0.07 -1.84; N -0.05 -2.95 -0.04; N -2.24 -1.99 -1.15; W -1.28 2.55 -1.47; N -0.70 -0.23 3.22; W 2.25 2.25 -1.46; W -3.33 1.10 0.11"}, "moving_most_across_the_top": "Ru, 8.3 Å from the guest", "at_the_end": {"neighbours": {"N": {"count": 1, "shortest_Å": 2.07, "mean_Å": 2.07}, "Ru": {"count": 4, "shortest_Å": 2.57, "mean_Å": 2.78}, "W": {"count": 4, "shortest_Å": 2.66, "mean_Å": 2.92}}, "charge_e": -0.39, "volume_Å³": 19.2, "moment_μB": 0.0}, "jump_Å": 1.96, "neighbours_left_behind": 6, "other_atoms_that_moved_over_1_Å": ["W 1.2", "N 1.1"], "band": [[0.0, 0.0], [0.1, 0.28], [0.4, 0.71], [1.1, 0.66], [1.1, 0.85], [1.6, 0.53], [1.9, 0.67], [1.9, 0.52], [1.9, 0.33], [1.9, 0.27], [2.0, 0.45]], "band's_warnings": ["neb_end_point"], "other_bands'_tops_eV": ["1.17", "1.47", "1.20 (unfinished)", "1.34 (unfinished)", "1.35 (unfinished)", "1.40 (unfinished)"], "moved_with_spin": false, "rise_in_the_cell's_pressure_from_start_to_top_GPa": 0.69}}, {"cell": 2, "solution_energy_eV": {"r²SCAN": 0.92, "PBEsol": 0.72}, "barrier_eV": {"r²SCAN": 1.35, "PBEsol": 1.21, "RPBE": 1.17}, "top_over_the_element_eV": {"r²SCAN": 2.27, "PBEsol": 1.94, "RPBE": 2.18}, "end_over_start_eV": {"r²SCAN": 0.53, "PBEsol": 0.56, "RPBE": 0.4}, "log10_of_the_hop's_rate_per_s": {"100 °C": {"r²SCAN": -5.4, "PBEsol": -3.5, "RPBE": -3.0, "spread": 2.4}, "400 °C": {"r²SCAN": 3.0, "PBEsol": 4.1, "RPBE": 4.4, "spread": 1.4}}, "in_r²SCAN": {"start's_distance_from_the_void_Å": 0.5, "at_the_start": {"neighbours": {"Ru": {"count": 7, "shortest_Å": 2.5, "mean_Å": 2.67}, "W": {"count": 2, "shortest_Å": 2.55, "mean_Å": 2.6}}, "charge_e": -0.74, "volume_Å³": 16.8, "moment_μB": 0.0}, "host_atoms_displaced_over_1_Å_at_the_start": {}, "rise_in_the_cell's_pressure_on_insertion_GPa": 2.25, "estimated_change_at_a_relaxed_volume_eV": {"solution_energy": -0.09, "barrier": 0.0}, "at_the_top": {"neighbours": {"N": {"count": 1, "shortest_Å": 2.31, "mean_Å": 2.31}, "Ru": {"count": 8, "shortest_Å": 2.66, "mean_Å": 2.8}, "W": {"count": 2, "shortest_Å": 2.68, "mean_Å": 2.81}}, "charge_e": -0.57, "volume_Å³": 17.6, "moment_μB": 0.0, "atoms_near": "N -1.75 -1.34 -0.69; Ru -0.80 -0.68 2.45; Ru 2.37 -0.73 -0.99; W 0.05 0.94 -2.51; Ru -2.69 0.14 0.11; Ru -0.69 -2.58 0.46; Ru 1.53 0.62 2.15; Ru 1.43 2.32 -0.30; N 1.83 1.09 -1.75; W -0.40 2.09 2.03; Ru -1.42 2.60 -0.73; N -2.15 1.93 1.03; Ru 1.56 -1.97 1.94; N 3.03 -1.24 0.85; W 0.40 -2.55 -2.31; N -0.16 -0.92 -3.44"}, "moving_most_across_the_top": "N, 2.8 Å from the guest", "at_the_end": {"neighbours": {"N": {"count": 1, "shortest_Å": 2.28, "mean_Å": 2.28}, "Ru": {"count": 5, "shortest_Å": 2.63, "mean_Å": 2.86}, "W": {"count": 4, "shortest_Å": 2.62, "mean_Å": 2.72}}, "charge_e": -0.52, "volume_Å³": 17.8, "moment_μB": 0.0}, "jump_Å": 2.26, "neighbours_left_behind": 5, "other_atoms_that_moved_over_1_Å": ["W 1.9", "Ru 1.0"], "band": [[0.0, 0.0], [0.1, 0.63], [0.3, 0.95], [0.5, 0.73], [0.7, 1.43], [0.7, 1.2], [0.8, 1.15], [0.8, 0.93], [0.9, 1.01], [1.7, 0.84], [2.3, 0.55]], "other_bands'_tops_eV": ["1.45", "1.49", "1.58 (unfinished)", "1.63 (unfinished)", "1.67 (unfinished)", "2.01 (unfinished)"], "moved_with_spin": false, "rise_in_the_cell's_pressure_from_start_to_top_GPa": 0.05}}, {"cell": 2, "took_the_site_of_a_host_atom": "Ru", "solution_energy_eV": {"r²SCAN": 1.19, "PBEsol": 0.93, "RPBE": 1.13}, "barrier_eV": {"r²SCAN": 1.3, "PBEsol": 1.48, "RPBE": 1.34}, "top_over_the_element_eV": {"r²SCAN": 2.48, "PBEsol": 2.41, "RPBE": 2.47}, "end_over_start_eV": {"r²SCAN": 0.35, "PBEsol": 0.45, "RPBE": 0.45}, "log10_of_the_hop's_rate_per_s": {"100 °C": {"r²SCAN": -4.6, "PBEsol": -7.1, "RPBE": -5.2, "spread": 2.5}, "400 °C": {"r²SCAN": 3.4, "PBEsol": 2.0, "RPBE": 3.1, "spread": 1.4}}, "in_r²SCAN": {"start's_distance_from_the_void_Å": 2.9, "at_the_start": {"neighbours": {"Ru": {"count": 7, "shortest_Å": 2.53, "mean_Å": 2.73}, "W": {"count": 3, "shortest_Å": 2.55, "mean_Å": 2.88}}, "charge_e": -0.66, "volume_Å³": 17.3, "moment_μB": 0.0}, "host_atoms_displaced_over_1_Å_at_the_start": {"Ru": 1}, "rise_in_the_cell's_pressure_on_insertion_GPa": 2.63, "estimated_change_at_a_relaxed_volume_eV": {"solution_energy": -0.12, "barrier": -0.03}, "at_the_top": {"neighbours": {"Ru": {"count": 8, "shortest_Å": 2.55, "mean_Å": 2.79}, "W": {"count": 3, "shortest_Å": 2.77, "mean_Å": 3.09}}, "charge_e": -0.66, "volume_Å³": 18.9, "moment_μB": 0.0}, "moving_most_across_the_top": "the guest", "at_the_end": {"neighbours": {"Ru": {"count": 7, "shortest_Å": 2.56, "mean_Å": 2.66}, "W": {"count": 2, "shortest_Å": 2.71, "mean_Å": 2.76}}, "charge_e": -0.65, "volume_Å³": 17.4, "moment_μB": 0.0}, "jump_Å": 2.06, "neighbours_left_behind": 4, "other_atoms_that_moved_over_1_Å": ["Ru 2.0", "Ru 1.7"], "band": [[0.0, 0.0], [0.2, 0.17], [0.4, 0.67], [0.5, 1.2], [0.9, 1.26], [1.3, 0.89], [1.5, 0.55], [1.6, 0.24], [1.7, 0.09], [1.9, 0.26], [2.1, 0.23]], "band's_warnings": ["neb_end_point"], "other_bands'_tops_eV": ["1.55", "1.55", "1.60", "1.97 (unfinished)", "2.68 (unfinished)"], "moved_with_spin": false, "rise_in_the_cell's_pressure_from_start_to_top_GPa": 0.27}}, {"cell": 3, "solution_energy_eV": {"r²SCAN": 0.63, "PBEsol": 0.83, "RPBE": 0.67}, "barrier_eV": {"r²SCAN": 0.82, "PBEsol": 0.61, "RPBE": 0.8}, "top_over_the_element_eV": {"r²SCAN": 1.45, "PBEsol": 1.44, "RPBE": 1.47}, "end_over_start_eV": {"r²SCAN": 0.04, "PBEsol": -0.02, "RPBE": 0.3}, "log10_of_the_hop's_rate_per_s": {"100 °C": {"r²SCAN": 1.8, "PBEsol": 4.6, "RPBE": 2.1, "spread": 2.8}, "400 °C": {"r²SCAN": 7.0, "PBEsol": 8.6, "RPBE": 7.2, "spread": 1.6}}, "in_r²SCAN": {"start's_distance_from_the_void_Å": 2.3, "at_the_start": {"neighbours": {"Ru": {"count": 4, "shortest_Å": 2.54, "mean_Å": 2.9}, "W": {"count": 4, "shortest_Å": 2.53, "mean_Å": 2.83}}, "charge_e": -0.64, "volume_Å³": 20.4, "moment_μB": 0.0, "atoms_near": "W -2.51 -0.12 -0.30; Ru 0.91 0.50 2.31; Ru -0.29 -2.64 -0.24; W 1.93 0.62 -1.78; W 2.28 -1.30 0.75; N 1.91 2.12 -0.46; N -2.15 -2.04 0.10; N -2.19 1.32 -1.58; N -0.54 2.95 0.43; Ru 0.14 -2.12 2.32; N 1.31 -1.10 -2.66; N 0.32 1.74 -2.63; Ru -1.51 -0.11 2.85; N 1.80 -2.77 -0.46; W -1.57 2.24 1.95; N 3.28 -0.38 -0.58"}, "host_atoms_displaced_over_1_Å_at_the_start": {"Ru": 2, "W": 1}, "rise_in_the_cell's_pressure_on_insertion_GPa": 4.0, "estimated_change_at_a_relaxed_volume_eV": {"solution_energy": -0.29, "barrier": 0.12}, "at_the_top": {"neighbours": {"N": {"count": 1, "shortest_Å": 2.44, "mean_Å": 2.44}, "Ru": {"count": 2, "shortest_Å": 2.5, "mean_Å": 2.5}, "W": {"count": 4, "shortest_Å": 2.59, "mean_Å": 2.87}}, "charge_e": -0.42, "volume_Å³": 19.3, "moment_μB": 0.0, "atoms_near": "N 1.27 -0.71 -1.95; Ru -0.24 -2.42 0.57; Ru 0.13 1.02 2.28; W 2.13 0.97 -1.12; W -2.54 0.28 0.74; N 0.31 2.02 -1.90; N -2.07 -1.68 0.92; N -2.29 1.60 -0.72; W 2.24 -0.95 1.65; N 1.83 -2.43 0.32; N 1.91 2.40 0.24; W 0.80 -2.64 -1.77; N 3.30 -0.01 0.21; N 2.14 0.82 2.67; Ru 0.68 0.62 -3.42; Ru 0.13 -1.65 3.17"}, "moving_most_across_the_top": "the guest", "at_the_end": {"neighbours": {"N": {"count": 1, "shortest_Å": 2.45, "mean_Å": 2.45}, "Ru": {"count": 5, "shortest_Å": 2.56, "mean_Å": 2.86}, "W": {"count": 3, "shortest_Å": 2.64, "mean_Å": 2.74}}, "charge_e": -0.4, "volume_Å³": 18.3, "moment_μB": 0.0}, "jump_Å": 2.07, "neighbours_left_behind": 4, "other_atoms_that_moved_over_1_Å": ["Ru 1.7", "W 1.3", "N 1.2", "Ru 1.0", "N 1.0"], "band": [[0.0, 0.0], [0.1, 0.23], [0.3, 0.51], [0.5, 0.7], [0.8, 0.82], [1.2, 0.76], [1.7, 0.42], [1.8, 0.24], [1.8, -0.07], [1.9, -0.11], [2.1, 0.07]], "band's_warnings": ["neb_end_point"], "other_bands'_tops_eV": ["1.31 (unfinished)", "3.99 (unfinished)", "4.40 (unfinished)", "1.80 (unfinished)"], "moved_with_spin": false, "rise_in_the_cell's_pressure_from_start_to_top_GPa": -1.01}}, {"cell": 3, "barrier_eV": {"r²SCAN": 1.38, "PBEsol": 1.45, "RPBE": 1.32}, "end_over_start_eV": {"r²SCAN": 0.51, "PBEsol": 0.35, "RPBE": 0.46}, "log10_of_the_hop's_rate_per_s": {"100 °C": {"r²SCAN": -5.7, "PBEsol": -6.7, "RPBE": -4.9, "spread": 1.8}, "400 °C": {"r²SCAN": 2.8, "PBEsol": 2.3, "RPBE": 3.3, "spread": 1.0}}, "host_settled_in_another_run_by_eV": {"r²SCAN": 0.37}, "in_r²SCAN": {"start's_distance_from_the_void_Å": 0.3, "at_the_start": {"neighbours": {"N": {"count": 1, "shortest_Å": 2.3, "mean_Å": 2.3}, "Ru": {"count": 7, "shortest_Å": 2.61, "mean_Å": 2.79}, "W": {"count": 3, "shortest_Å": 2.48, "mean_Å": 2.75}}, "charge_e": -0.67, "volume_Å³": 17.8, "moment_μB": 0.0, "atoms_near": "N -1.45 1.77 -0.18; W 0.94 -2.22 0.59; Ru 1.74 0.62 1.84; Ru 0.34 -1.02 -2.42; Ru -0.37 2.18 1.51; W -2.36 0.48 1.21; Ru -0.37 1.89 -1.90; Ru 1.64 2.30 -0.25; Ru 2.61 -0.15 -1.20; N -0.98 -2.71 0.87; N -2.94 -0.85 -0.11; W -1.72 -2.35 -1.00; Ru -0.39 0.16 3.12; N 2.12 -1.32 1.96; N -1.74 -1.29 -2.74; N -0.11 0.60 -3.45"}, "host_atoms_displaced_over_1_Å_at_the_start": {"N": 3}, "rise_in_the_cell's_pressure_on_insertion_GPa": 2.03, "estimated_change_at_a_relaxed_volume_eV": {"solution_energy": -0.14, "barrier": -0.04}, "at_the_top": {"neighbours": {"N": {"count": 1, "shortest_Å": 2.29, "mean_Å": 2.29}, "Ru": {"count": 7, "shortest_Å": 2.54, "mean_Å": 2.78}, "W": {"count": 2, "shortest_Å": 2.59, "mean_Å": 2.94}}, "charge_e": -0.43, "volume_Å³": 18.3, "moment_μB": 0.0}, "moving_most_across_the_top": "Ru, 2.6 Å from the guest", "at_the_end": {"neighbours": {"N": {"count": 1, "shortest_Å": 2.03, "mean_Å": 2.03}, "Ru": {"count": 7, "shortest_Å": 2.61, "mean_Å": 2.8}, "W": {"count": 2, "shortest_Å": 2.74, "mean_Å": 2.85}}, "charge_e": -0.38, "volume_Å³": 18.3, "moment_μB": 0.0}, "jump_Å": 2.42, "neighbours_left_behind": 5, "other_atoms_that_moved_over_1_Å": ["Ru 3.0"], "band": [[0.0, 0.0], [0.1, 0.12], [0.2, 0.68], [0.5, 0.96], [0.9, 1.33], [1.3, 1.45], [1.6, 1.27], [2.0, 1.15], [2.3, 1.02], [2.4, 0.64], [2.4, 0.5]], "other_bands'_tops_eV": ["1.59", "1.73", "1.90 (unfinished)", "1.92 (unfinished)", "2.01 (unfinished)", "2.20 (unfinished)"], "moved_with_spin": false, "rise_in_the_cell's_pressure_from_start_to_top_GPa": 0.36}}], "run_times": ["a search for paths on the learned potential PET-MAD-S 1.6 (109 atoms): 3,485 s on 16 vCPUs (Intel Xeon).", "r²SCAN relaxations and elastic bands in our DFT code, for a guest in a void, 22 runs (109 atoms): 36 to 184 s each on one H100.", "searches for saddles and their ends with a learned potential, and not DFT, 9 runs (109 atoms): 31 to 146 s each on one shared H100.", "searches for lower electronic states, and single points in r²SCAN, PBEsol and RPBE, in our DFT code, 8 runs (108 to 109 atoms): 51 to 138 s each on one H100.", "a search for paths on the learned potential PET-MAD-S 1.6, 7 runs (109 atoms): 1,911 to 3,072 s each on 4 vCPUs (AMD EPYC).", "r²SCAN relaxation of an element's crystal in our DFT code (1 atoms): 10 s on 8 vCPUs (AMD EPYC).", "PBEsol relaxation of an element's crystal in our DFT code (1 atoms): 7 s on 8 vCPUs (AMD EPYC).", "RPBE relaxation of an element's crystal in our DFT code (1 atoms): 7 s on 8 vCPUs (AMD EPYC).", "searches for lower electronic states, and single points in r²SCAN, PBEsol and RPBE, in our DFT code, 3 runs (108 atoms): 1,057 to 1,383 s each on 16 vCPUs (AMD EPYC)."]}